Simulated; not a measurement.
{"formula": "K5NaH6", "space_group": "C2/m", "property": "electric field gradients and quadrupole couplings", "method": {"name": "r²SCAN", "program": "dft", "known_error": "In our tests on 74 crystals, 83 quadrupole couplings of various elements lay typically 10% from the measured ones, and within 25% four times in five, though small ones can be far off."}, "notes": ["The gradients are for atoms at rest. Vzz is the tensor's principal value of largest size. A coupling is the size of eQVzz/h, for the isotope's tabulated quadrupole moment Q (Stone, IAEA, INDC(NDS)-0833, 2021). A site's number counts its element's sites in the structure's order.", "Our tests had no ²H.", "The remaining notes are on the crystal's structure and ground state.", "The gap in r²SCAN is typically 20 to 30% too narrow, by our tests."], "caution": "Some of these results are doubtful; see the notes after them.", "structure": {"cell": {"a": 6.769, "b": 11.747, "c": 6.756, "beta": 109.43}, "sites": [["K", "2a", 0, 0, 0], ["K", "4g", 0, 0.3357, 0], ["K", "4h", 0, 0.1671, 0.5], ["Na", "2d", 0, 0.5, 0.5], ["H", "4i", 0.2659, 0, 0.7341], ["H", "8j", 0.2392, 0.3419, 0.7427]], "relaxed_in": "r²SCAN", "starting_structure": "a calculated one from the Alexandria database"}, "values": {"sites": {"K1": {"Vzz_1e21_V_per_m2": 1.5, "asymmetry": 0.98, "isotope": "39K", "quadrupole_coupling_size_MHz": 2.19, "highest_NQR_line_MHz": 1.26}, "K2": {"Vzz_1e21_V_per_m2": -0.97, "asymmetry": 0.27, "isotope": "39K", "quadrupole_coupling_size_MHz": 1.41, "highest_NQR_line_MHz": 0.715}, "K3": {"Vzz_1e21_V_per_m2": 0.81, "asymmetry": 0.03, "isotope": "39K", "quadrupole_coupling_size_MHz": 1.18, "highest_NQR_line_MHz": 0.591}, "Na": {"Vzz_1e21_V_per_m2": -0.189, "asymmetry": 0.25, "Vzz_axis": "towards a neighbouring H", "isotope": "23Na", "quadrupole_coupling_size_MHz": 0.474, "highest_NQR_line_MHz": 0.24}, "H1": {"Vzz_1e21_V_per_m2": -0.03, "asymmetry": 0.03, "isotope": "2H", "quadrupole_coupling_size_MHz": 0.0021, "highest_NQR_line_MHz": 0.0016}, "H2": {"Vzz_1e21_V_per_m2": -0.036, "asymmetry": 0.03, "isotope": "2H", "quadrupole_coupling_size_MHz": 0.0025, "highest_NQR_line_MHz": 0.0019}}}, "ground_state": {"method": "r²SCAN", "program": "dft", "energy_above_hull_meV_per_atom": 19, "magnetic_order": "none"}, "notes_on_the_results": {"notes": ["Where the asymmetry is near 1, Vzz's sign and axis say little."]}, "run_times": {"this_property": ["r²SCAN single point with electric field gradients (12 atoms, 180 k-points): 12 s on 4 vCPUs (Intel Xeon)."]}}